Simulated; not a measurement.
{"formula": "Ba2Co2PaO6", "space_group": "R-3m", "property": "Bader charges", "method": {"name": "r²SCAN+U (U = 2.3 eV on Co), with Bader's analysis of the density", "program": "our DFT code", "known_error": "In our tests on over 100 crystals, our DFT code's and VASP's mean charges of an element differed by 0.01 e in the median, and by about 0.3 e at most, in perchlorates, where our DFT code's match a calculation with all the electrons."}, "notes": ["A Bader charge is not an oxidation state: in a salt it's usually smaller, and in an alloy it also counts how the atoms share the space.", "Our own script averages the atoms' charges, and gives any maximum of the density on a bond between two like atoms of a non-metal or metalloid to those atoms.", "The values leave out spin–orbit coupling.", "The remaining notes are on the crystal's structure and ground state.", "Few compounds of Pa have been made, so a missing competing phase is likelier than usual.", "In our tests on oxides, the gap in r²SCAN with a U missed measured ones by 0.5 eV on average, and was about as often too wide as too narrow.", "r²SCAN+U can choose the wrong magnetic order, or give one to a crystal that really has none."], "caution": "The crystal's structure or ground state is in some doubt; see the notes after the results.", "values": {"mean_charges_e": {"Ba": 1.59, "Co": 0.94, "Pa": 2.89, "O": -1.33}, "mean_basin_volumes_Å3": {"Ba": 25.6, "Co": 12.8, "Pa": 15.7, "O": 15.3}}, "structure": {"cell": {"a": 6.154, "c": 16.856}, "sites": [["Ba", "6c", 0, 0, 0.2178], ["Co", "6c", 0, 0, 0.4309], ["Pa", "3a", 0, 0, 0], ["O", "18h", 0.1559, 0.8441, 0.0829]], "relaxed_in": "r²SCAN+U (U = 2.3 eV on Co)", "starting_structure": "a calculated one from the Alexandria database"}, "ground_state": {"method": "r²SCAN+U", "program": "our DFT code", "energy_above_hull_meV_per_atom": 159, "magnetic_order": "antiferromagnetic"}, "notes_on_the_results": {"notes": ["The remaining notes are on the crystal's structure and ground state.", "The lowest calculated mixture of competing phases rests on the fitted energy of Co, with which that metal's compounds are usually off by 0.1 eV for each of its atoms, and seldom by over 0.3. Alloys and other metal-rich compounds of Co are left out in r²SCAN+U, and one of them might lower the mixture."]}, "run_times": {"this_property": ["Our DFT code, r²SCAN+U single point with Bader charges (22 atoms, 108 k-points, spin-polarised): 40 s on 16 vCPUs (Intel Xeon)."]}}